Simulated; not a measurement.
{"formula": "WMo3Se8", "space_group": "P-6m2", "property": "phonon spectrum", "method": {"name": "harmonic phonons by finite displacements in r²SCAN+rVV10", "program": "The DFT code for the forces and phonopy 4.13 for the interpolation, with our own scripts for the force constants and sums", "known_error": "In our tests of r²SCAN on insulators without moments, the highest optical frequency at Γ, without any longitudinal shift, was typically 1.3% from the measured one (91 crystals) and the entropy at 298 K 1.2% (62), with nine in ten within about 6 and 4%, but one soft polar mode was 30% too low."}, "notes": ["The force constants are from frozen waves at 4 distinct wavevectors, on a superlattice that is at least 6 Å across. One 10.5 Å across wasn't run, since it might have passed our limits on one calculation's memory, time or number of runs.", "The LO–TO splitting is from Born charges and ε∞ found by perturbation theory with r²SCAN.", "The sums over the modes are given whether or not the crystal survives to each temperature, and leave out anharmonicity and thermal expansion.", "An instability between the calculated wavevectors could be missed, as could a weak one to a uniform strain.", "The Debye temperature is that of a Debye spectrum with the same mean frequency, and can lie far from the usual one, which rests on the sound waves.", "The dispersion's lines are in the reciprocal axes of the conventional cell, and run from Γ up to the wave that doubles the primitive cell. A point with * is interpolated, which is least sure for the lowest branches, and can make a real mode imaginary. At ζ = 0 the longitudinal modes have their shift for that direction. On a superlattice under 10 Å across, a low mode with * can be off by half or more, as one was in our test of HfVGe.", "The values leave out spin–orbit coupling."], "caution": "Some of these results are doubtful; see the notes after them.", "values": {"has_imaginary_modes": null, "highest_frequency_cm-1": 355, "optical_frequencies_at_gamma_cm-1": [16, 16, 18, 18, 24, 24, 28, 31, 42, 168, 168, 169, 169, 170, 170, 175, 175, 244, 246, 247, 247, 247, 253, 287, 287, 287, 287, 287, 287, 309, 353, 355, 355], "frequencies_at_zone_boundary_cm-1": {"A": [9, 9, 10, 10, 15, 16, 22, 22, 23, 23, 37, 40, 168, 168, 169, 169, 170, 170, 175, 175, 244, 245, 247, 247, 247, 253, 287, 287, 287, 287, 287, 287, 309, 354, 355, 355], "M": [99, 109, 110, 112, 124, 130, 135, 138, 141, 161, 163, 164, 184, 185, 185, 194, 203, 206, 208, 214, 222, 223, 223, 231, 241, 259, 265, 282, 282, 282, 295, 295, 295, 297, 297, 297], "L": [99, 109, 110, 112, 124, 130, 135, 138, 140, 161, 163, 164, 184, 185, 185, 194, 203, 205, 208, 214, 222, 223, 223, 231, 241, 259, 265, 282, 282, 282, 295, 295, 295, 297, 297, 297]}, "dispersion_cm-1": {"(ζ, 0, 0)": {"ζ = 0": [0, 0, 0, 16, 16, 18, 18, 24, 24, 28, 31, 42, 168, 168, 169, 169, 170, 170, 175, 175, 244, 246, 247, 247, 248, 253, 287, 287, 287, 287, 287, 290, 309, 353, 355, 355], "ζ = 1/4*": [69, 76, 77, 77, 79, 84, 84, 85, 101, 120, 121, 122, 176, 177, 178, 185, 194, 195, 196, 203, 225, 225, 226, 228, 245, 267, 283, 285, 285, 285, 297, 298, 299, 326, 327, 327], "ζ = 1/2": [99, 109, 110, 112, 124, 130, 135, 138, 141, 161, 163, 164, 184, 185, 185, 194, 203, 206, 208, 214, 222, 223, 223, 231, 241, 259, 265, 282, 282, 282, 295, 295, 295, 297, 297, 297]}, "(ζ, ζ, 0)": {"ζ = 0": [0, 0, 0, 16, 16, 18, 18, 24, 24, 28, 31, 42, 168, 168, 169, 169, 170, 170, 175, 175, 244, 246, 247, 247, 248, 253, 287, 287, 287, 287, 287, 290, 309, 353, 355, 355], "ζ = 1/3*": [126, 129, 138, 143, 143, 143, 154, 154, 155, 162, 163, 164, 197, 197, 197, 200, 201, 202, 204, 205, 205, 207, 210, 213, 245, 252, 267, 279, 279, 279, 290, 290, 290, 296, 296, 296], "ζ = 1/2": [99, 109, 110, 112, 124, 130, 135, 138, 141, 161, 163, 164, 184, 185, 185, 194, 203, 206, 208, 214, 222, 223, 223, 231, 241, 259, 265, 282, 282, 282, 295, 295, 295, 297, 297, 297]}, "(0, 0, ζ)": {"ζ = 0": [0, 0, 0, 16, 16, 18, 18, 24, 24, 28, 31, 42, 168, 168, 169, 169, 170, 170, 175, 175, 244, 246, 247, 247, 247, 253, 287, 287, 287, 287, 287, 287, 309, 354, 355, 355], "ζ = 1/4*": [5, 5, 8, 13, 13, 20, 20, 23, 24, 24, 35, 41, 168, 168, 169, 169, 170, 170, 175, 175, 244, 245, 247, 247, 247, 253, 287, 287, 287, 287, 287, 287, 309, 354, 355, 355], "ζ = 1/2": [9, 9, 10, 10, 15, 16, 22, 22, 23, 23, 37, 40, 168, 168, 169, 169, 170, 170, 175, 175, 244, 245, 247, 247, 247, 253, 287, 287, 287, 287, 287, 287, 309, 354, 355, 355]}}, "density_of_states": {"bin_width_cm-1": 20, "percent_of_modes": [0, 1, 2, 3, 5, 7, 9, 5, 5, 11, 12, 6, 4, 5, 19, 3, 2, 1]}, "mean_frequency_cm-1": 201, "mean_frequency_by_element_cm-1": {"W": 166, "Mo": 233, "Se": 193}, "debye_temperature_of_the_mean_frequency_K": 385, "widest_gap_cm-1": 0, "zero_point_energy_meV_per_atom": 37.3, "vibrational_free_energy_meV_per_atom": {"50 K": 37, "100 K": 34, "200 K": 19, "298 K": -6, "600 K": -126, "1000 K": -345}, "vibrational_entropy_J_per_K_mol_atoms": {"50 K": 2.3, "100 K": 8.4, "200 K": 20.4, "298 K": 29.2, "600 K": 45.8, "1000 K": 58.4}, "isochoric_heat_capacity_J_per_K_mol_atoms": {"50 K": 4.9, "100 K": 13.3, "200 K": 20.7, "298 K": 22.9, "600 K": 24.4, "1000 K": 24.7}, "isochoric_specific_heat_at_298_K_J_per_g_K": 0.249, "mean_on_site_force_constant_N_per_m": {"W": 368, "Mo": 352, "Se": 194}, "rms_displacement_along_one_axis_at_298_K_Å": null, "rms_displacement_along_one_axis_at_0_K_Å": null, "rms_displacement_by_axis_at_298_K_Å": null}, "structure": {"cell": {"a": 3.304, "c": 26.215}, "sites": [["W", "1a", 0, 0, 0], ["Mo", "1b", 0, 0, 0.5], ["Mo", "2h", "1/3", "2/3", 0.2502], ["Se", "2g", 0, 0, 0.187], ["Se", "2g", 0, 0, 0.3135], ["Se", "2h", "1/3", "2/3", 0.0635], ["Se", "2h", "1/3", "2/3", 0.4368]], "relaxed_in": "r²SCAN+rVV10", "starting_structure": "an ordered model of a disordered alloy, made by putting other elements into a structure from the Materials Project or the Crystallography Open Database and relaxing it with the learned potential PET-OMat"}, "ground_state": {"method": "r²SCAN+rVV10", "program": "dft", "energy_above_hull_meV_per_atom": 0, "magnetic_order": "none"}, "notes_on_the_results": {"notes": ["The optical frequencies at Γ are without the shift of the longitudinal modes, which takes none above the highest.", "The zone's boundary is listed only where a wave doubles the cell. The softest mode there has 53% of its kinetic energy on Se, 32% on W and 15% on Mo, and moves the atoms mostly perpendicular to c.", "The spectrum has no gap wider than 6 cm⁻¹.", "A mode at Γ or on the zone's boundary is too soft, beside the calculation's noise, to be sure of its frequency or that it's real, so the displacements are unsettled and may be far off, and the sums at 50 to 200 K are less sure than the rest.", "The remaining notes are on the crystal's structure and ground state.", "At its size, the gap in r²SCAN+rVV10 is typically 20 to 40% too narrow, by our tests, and can be under half the real one."]}, "run_times": {"this_property": ["r²SCAN+rVV10 single point (12 atoms, 384 k-points): 54 s on 4 vCPUs (AMD EPYC).", "r²SCAN+rVV10 single point, 44 runs: from 45 s (12 atoms, 384 k-points) to 2.2 min (24 atoms, 192 k-points) on 16 vCPUs (AMD EPYC), summing to 63 min.", "r²SCAN DFPT permittivity and Born charges with their ground state (12 atoms, 200 k-points, further k-points of its own for the field's response): 38 s on 16 vCPUs (AMD EPYC).", "phonopy, phonon spectrum and thermal properties from given force constants (12 atoms): 3 s on 4 vCPUs (AMD EPYC).", "phonopy, phonon density of states from given force constants (12 atoms): 2 s on 4 vCPUs (Intel Xeon).", "phonopy, phonon dispersion from given force constants (12 atoms): 2 s on 4 vCPUs (Intel Xeon).", "Together these used 17 vCPU-hours."]}}